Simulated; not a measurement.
{"formula": "Bi4Sb2S9", "space_group": "C2/c", "property": "orbital make-up of the electronic states", "method": {"name": "r²SCAN+rVV10, with Löwdin's projections of the states", "program": "our DFT code", "known_error": "In our tests on 61 crystals, our DFT code and VASP agreed within 0.05 eV on a centre and 1 point on a share nine times in ten, but another choice of orbitals often changes a share by 10 to 60% of itself, and typically moves a centre by 0.1 eV, or by 0.3 for an early metal's d and 0.7 for a metal's p."}, "notes": ["Our DFT code projects the states on free atoms' orbitals, made orthogonal by Löwdin's method, and our own script averages over energy, so counts and shares are approximate.", "A shell's centre is the mean energy of the middle 80% of its filled states, over all its element's atoms, and its marks are the means around their 10% and 90% points. Its count includes its share of the bonds, so a formally empty shell has one too.", "Energies are from the valence-band top, and states are counted down to −17 eV. A shell may have gaps between its marks, so its centre is a mean and needn't be a level. Weight in a distant band can pull a mark far out, and the centre too.", "The shares of the highest filled and the lowest empty state are means over any states that are degenerate with them. Those within 0.3 eV can differ, since a flatter band nearby can outweigh that state.", "The rest of the states lies in shells that aren't named, such as most elements' outer s, or in no orbital, as between the atoms.", "These states are calculated without spin–orbit coupling, which would split Bi 6p and Sb 5p.", "The remaining notes are on the crystal's structure and ground state.", "Without spin–orbit coupling, the gap in r²SCAN+rVV10 of a compound of Pb, Bi or Po can be far wider than the real one, as it is in PbTe and Bi₂Te₃.", "With spin–orbit coupling a gap in r²SCAN+rVV10 is usually too narrow, so it needn't be nearer the real one than the gap without."], "caution": "The crystal's structure or ground state is in some doubt; see the notes after the results.", "structure": {"cell": {"a": 11.401, "b": 7.698, "c": 18.958, "beta": 88.01}, "sites": [["Bi", "8f", 0.166, 0.0097, 0.4803], ["Bi", "8f", 0.163, 0.0125, 0.6793], ["Sb", "8f", 0.0095, 0.5002, 0.8457], ["S", "4e", 0, 0.7368, 0.25], ["S", "8f", 0.0174, 0.1599, 0.0731], ["S", "8f", 0.1506, 0.3332, 0.2657], ["S", "8f", 0.1582, 0.2522, 0.5791], ["S", "8f", 0.1767, 0.3496, 0.9035]], "relaxed_in": "r²SCAN+rVV10", "starting_structure": "a calculated one from the Alexandria database"}, "values": {"filled_shells": {"Bi 6s": {"electrons_per_atom": 1.9, "centre_eV": -10.16, "lower_mark_eV": -13.9, "upper_mark_eV": -3.6}, "Bi 6p": {"electrons_per_atom": 2.2, "centre_eV": null, "lower_mark_eV": null, "upper_mark_eV": -1.7}, "Sb 5s": {"electrons_per_atom": 1.9, "centre_eV": -8.0, "lower_mark_eV": -13.4, "upper_mark_eV": -0.9}, "Sb 5p": {"electrons_per_atom": 2.3, "centre_eV": null, "lower_mark_eV": null, "upper_mark_eV": -1.5}, "S 3p": {"electrons_per_atom": 4.7, "centre_eV": -2.31, "lower_mark_eV": -5.4, "upper_mark_eV": -0.6}}, "shares_within_0.3_eV_of_the_valence_band_top_percent": {"S 3p": 78, "Sb 5s": 9, "Sb 5p": 4, "Bi 6p": 3, "Bi 6s": 3, "the rest": 2}, "shares_within_0.3_eV_of_the_conduction_band_bottom_percent": {"Bi 6p": 48, "Sb 5p": 21, "S 3p": 14, "Bi 6s": 1, "Sb 5s": 1, "the rest": 16}, "shares_of_the_highest_filled_state_percent": {"S 3p": 83, "Sb 5s": 6, "Bi 6s": 4, "Sb 5p": 3, "Bi 6p": 3, "the rest": 1}, "shares_of_the_lowest_empty_state_percent": {"Bi 6p": 52, "Sb 5p": 25, "S 3p": 8, "the rest": 14}}, "ground_state": {"method": "r²SCAN+rVV10", "program": "our DFT code", "energy_above_hull_meV_per_atom": 75, "magnetic_order": "none"}, "notes_on_the_results": {"notes": ["Part of Bi 6p lies far down, among the s bands, which pull its lower mark down to −12.1 eV, and can pull its centre too, which comes out at −4.25 eV, so neither is given as a value.", "Part of Sb 5p lies far down, among the s bands, which pull its lower mark down to −12.4 eV, and can pull its centre too, which comes out at −4.42 eV, so neither is given as a value.", "The remaining notes are on the crystal's structure and ground state.", "The ground state's band edges weren't searched for again with spin–orbit coupling, so its gap with that may be too wide."]}, "run_times": {"this_property": ["Our DFT code, r²SCAN+rVV10 single point with density of states (30 atoms, 48 k-points, 243-point k-mesh for the density of states): 62 s on 16 vCPUs (AMD EPYC)."]}}